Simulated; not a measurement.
{"formula": "ZrTa2B4", "space_group": "Immm", "property": "electric field gradients and quadrupole couplings", "method": {"name": "r²SCAN", "program": "dft", "known_error": "In our tests on 74 crystals, 83 quadrupole couplings of various elements lay typically 10% from the measured ones, and within 25% four times in five, though small ones can be far off."}, "notes": ["The gradients are for atoms at rest. Vzz is the tensor's principal value of largest size. A coupling is the size of eQVzz/h, for the isotope's tabulated quadrupole moment Q (Stone, IAEA, INDC(NDS)-0833, 2021). A site's number counts its element's sites in the structure's order.", "Spin–orbit coupling is left out, which can move the gradients at and beside Ta. In our tests it moved some heavy elements' by next to nothing, and Bi's in Bi₂Se₃ by over half."], "caution": "Some of these results are doubtful; see the notes after them.", "values": {"sites": {"Zr": {"Vzz_1e21_V_per_m2": 2.9, "asymmetry": 0.28, "isotope": "91Zr", "quadrupole_coupling_size_MHz": 12.4, "highest_NQR_line_MHz": 3.65}, "Ta": {"Vzz_1e21_V_per_m2": 10.3, "asymmetry": 0.31, "isotope": "181Ta", "quadrupole_coupling_size_MHz": 789, "highest_NQR_line_MHz": 167}, "B1": {"Vzz_1e21_V_per_m2": -0.36, "asymmetry": 0.17, "Vzz_axis": "along b", "isotope": "11B", "quadrupole_coupling_size_MHz": 0.358, "highest_NQR_line_MHz": 0.18}, "B2": {"Vzz_1e21_V_per_m2": -0.23, "asymmetry": 0.79, "Vzz_axis": "along b", "isotope": "11B", "quadrupole_coupling_size_MHz": 0.227, "highest_NQR_line_MHz": 0.125}}}, "structure": {"cell": {"a": 3.162, "b": 3.373, "c": 14.168}, "sites": [["Zr", "2a", 0, 0, 0], ["Ta", "4j", 0.5, 0, 0.1865], ["B", "4i", 0, 0, 0.4341], ["B", "4j", 0.5, 0, 0.3647]], "relaxed_in": "r²SCAN", "starting_structure": "a calculated one from the Alexandria database"}, "ground_state": {"method": "r²SCAN", "program": "dft", "energy_above_hull_meV_per_atom": 28, "magnetic_order": "none"}, "notes_on_the_results": {"notes": ["By Löwdin's projections, B1's p orbital along the axis of Vzz holds 0.95 electrons, and the two across it 0.83 each on average; B2's p orbital along the axis of Vzz holds 0.94 electrons, and the two across it 0.87 each on average. These counts move charge from anions to cations, so they compare only between sites with like neighbours, and to about 0.03 electron. In our tests an imbalance of under 0.2 electron followed the gradient poorly.", "At Zr and Ta, a coarser mesh of k-points may change the gradient by up to a quarter, or by 0.04 × 10²¹ V/m² where it is small."]}, "run_times": {"this_property": ["r²SCAN single point with electric field gradients, 2 runs (7 atoms): 7 s (2,560 k-points) and 10 s (5,400 k-points) on 16 vCPUs (AMD EPYC).", "r²SCAN single point (7 atoms, 1,296 k-points): 19 s on 4 vCPUs (AMD EPYC).", "Together these used 5.8 vCPU-minutes."]}}